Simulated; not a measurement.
{"series": "Films of Al6Re (space group Cmcm) with diffuse faces", "what_changes": "the face and the current's direction", "about": "These values are gathered from the members' own records, and the series may have further members that aren't given here. A pair of members is compared in the methods that have both. The methods disagree on it if two put it in opposite orders, each by more than any stated margin, and it's otherwise too close to tell if one is within that margin. Signs are counted likewise. A percentage is null where the mean size is within the margin. Agreement between methods doesn't show that they're right.", "quantities": [{"quantity": "the resistivity at 10 nm and 295 K, in µΩ cm", "methods_and_checks": ["Plane-wave PAW DFT, on perfect crystals, each at its functional's own 0 K lattice. Each film or square line is a flawless single crystal at 295 K, with the bulk's bands, and with walls that are assumed to scatter every electron diffusely. Grain boundaries, liners, surface states and confinement are left out, so the narrowest widths only show that model's limit. It's solved in the relaxation-time approximation, in which each state takes the transport time of the nearest patch of the Fermi surface in the bulk's full Boltzmann solution for scattering by phonons. A mean is over 192 evenly spread orientations, as for long grains in series. This model passed its lab check on elemental metals' films. With diffuse faces the main method differed from 16 measured rises in resistivity of thin single-crystal films, of 6 elemental metals and nearly all from one laboratory, by 39% on average (12 too low), where our limit for passing is 50%, and gave about half of the one magnet's. It differed from 12 less certain values by a factor of 1.5 on average. An earlier study of this model missed a stricter limit on more films. Lines are unchecked. No compound has a firm check. The indices count a conventional cell whose a, b and c are 7.59, 6.57 and 9.00 Å."], "members": [{"member": "(001), with the current along [110]", "r²SCAN": 91.9, "PBEsol": 92.0, "RPBE": 105.0, "r²SCAN with spin–orbit coupling": 90.4}, {"member": "(001), with the current at right angles to [110]", "r²SCAN": 82.6, "PBEsol": 82.5, "RPBE": 93.8, "r²SCAN with spin–orbit coupling": 82.3}, {"member": "(100), with the current along [010]", "r²SCAN": 50.8, "PBEsol": 49.0, "RPBE": 54.8, "r²SCAN with spin–orbit coupling": 55.2}, {"member": "(100), with the current at right angles to [010]", "r²SCAN": 50.4, "PBEsol": 46.8, "RPBE": 52.2, "r²SCAN with spin–orbit coupling": 52.5}, {"member": "(010), with the current along [100]", "r²SCAN": 126.0, "PBEsol": 126.0, "RPBE": 145.0, "r²SCAN with spin–orbit coupling": 121.0}, {"member": "(010), with the current at right angles to [100]", "r²SCAN": 55.6, "PBEsol": 52.6, "RPBE": 58.4, "r²SCAN with spin–orbit coupling": 57.0}, {"member": "(110), with the current along [1-10]", "r²SCAN": 83.8, "PBEsol": 83.3, "RPBE": 95.6, "r²SCAN with spin–orbit coupling": 83.6}, {"member": "(110), with the current at right angles to [1-10]", "r²SCAN": 52.4, "PBEsol": 49.3, "RPBE": 54.9, "r²SCAN with spin–orbit coupling": 54.1}, {"member": "(101), with the current along [010]", "r²SCAN": 51.0, "PBEsol": 49.6, "RPBE": 55.6, "r²SCAN with spin–orbit coupling": 55.0}, {"member": "(101), with the current at right angles to [010]", "r²SCAN": 73.6, "PBEsol": 72.1, "RPBE": 82.4, "r²SCAN with spin–orbit coupling": 74.5}, {"member": "(011), with the current along [100]", "r²SCAN": 117.0, "PBEsol": 117.0, "RPBE": 135.0, "r²SCAN with spin–orbit coupling": 114.0}, {"member": "(011), with the current at right angles to [100]", "r²SCAN": 51.8, "PBEsol": 48.7, "RPBE": 54.4, "r²SCAN with spin–orbit coupling": 55.0}, {"member": "(111), with the current along [1-10]", "r²SCAN": 85.3, "PBEsol": 84.7, "RPBE": 97.2, "r²SCAN with spin–orbit coupling": 84.8}, {"member": "(111), with the current at right angles to [1-10]", "r²SCAN": 59.4, "PBEsol": 56.4, "RPBE": 63.4, "r²SCAN with spin–orbit coupling": 61.5}], "agreement": {"margin": 0.7, "all methods": {"on_each_member's_sign": {"agree": 14, "disagree": 0}, "on_each_pair's_order": {"agree": 83, "disagree": 3, "too_close_to_tell": 5}}, "PBEsol against r²SCAN": {"on_each_member's_sign": {"agree": 14, "disagree": 0}, "on_each_pair's_order": {"agree": 83, "disagree": 1, "too_close_to_tell": 7}, "mean_difference": -1.54, "mean_absolute_difference_as_percent_of_the_mean_size": 2.1, "mean_absolute_difference_in_changes_between_members_as_percent_of_their_mean_size": 5.7}, "RPBE against r²SCAN": {"on_each_member's_sign": {"agree": 14, "disagree": 0}, "on_each_pair's_order": {"agree": 83, "disagree": 1, "too_close_to_tell": 7}, "mean_difference": 8.29, "mean_absolute_difference_as_percent_of_the_mean_size": 11.3, "mean_absolute_difference_in_changes_between_members_as_percent_of_their_mean_size": 24.1}, "r²SCAN with spin–orbit coupling against r²SCAN": {"on_each_member's_sign": {"agree": 14, "disagree": 0}, "on_each_pair's_order": {"agree": 83, "disagree": 2, "too_close_to_tell": 6}, "mean_difference": 0.664, "mean_absolute_difference_as_percent_of_the_mean_size": 2.9, "mean_absolute_difference_in_changes_between_members_as_percent_of_their_mean_size": 10.8}}}]}